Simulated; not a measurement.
{"formula": "Nb2AlC", "space_group": "P6_3/mmc", "property": "sound speeds, the Debye temperature, and rough estimates of the thermal conductivity", "method": {"name": "Christoffel's equation for sound, starting from the crystal as relaxed in optB86b-vdW", "program": "VASP 6.6.1", "run_in": "optB86b-vdW", "by_quantity": ["Debye temperature, longitudinal speed of sound, transverse speed of sound: optB86b-vdW, from the elastic constants"], "in_general": "The elastic constants, from strained cells in the ground state's own method, give the speeds and the Debye temperature. Cahill's model gives the conductivity of a glass, and Slack's formula a rough one for the crystal, with no scattering calculated and the anharmonicity guessed from Poisson's ratio. In our test on 51 measured crystals, with r²SCAN's elastic constants, Slack's was typically off by a factor of 2.6, either way. The ground state's own program gives the stresses. Our own scripts fit the elastic constants to them, and apply the published formulas."}, "structure": {"cell": {"a": 3.105, "c": 13.903}, "sites": [["Nb", "4f", "1/3", "2/3", 0.5896], ["Al", "2c", "1/3", "2/3", 0.25], ["C", "2a", 0, 0, 0]], "relaxed_in": "optB86b-vdW", "starting_structure": "a calculated one from the Materials Project"}, "values": {"longitudinal_sound_speed_of_a_polycrystal_in_km/s": 7.24, "shear_sound_speed_of_a_polycrystal_in_km/s": 4.27, "Debye_mean_of_the_sound_speeds_in_km/s": 4.72, "highest_sound_speed_in_any_direction_in_km/s": 7.48, "lowest_sound_speed_in_any_direction_in_km/s": 3.81, "acoustic_impedance_of_a_polycrystal_in_MRayl": 46.6, "Debye_temperature_from_the_elastic_constants_in_K": 576, "least_lattice_thermal_conductivity_at_300_K_by_Cahill's_model_in_W/(m_K)": 1.2, "lattice_thermal_conductivity_at_300_K_by_Slack's_formula_in_W/(m_K)": null}, "notes_on_the_results": {"notes": ["Sound, from the elastic constants by VASP's optB86b-vdW: in a polycrystal 7.24 km/s lengthwise and 4.27 in shear, from a bulk modulus of 181 GPa, a shear modulus of 117 GPa and a density of 6.43 g/cm³. Its acoustic impedance is 46.6 MRayl.", "The three waves' speeds in km/s are 7.05, 4.71 and 4.16 along a; 6.83, 4.71 and 4.71 along c. Over all directions they range from 3.81 to 7.48.", "Debye temperature: 576 K, from a mean speed of 4.72 km/s, which is over the single crystal's directions and weights the slowest waves most.", "Cahill's model gives 1.20 W/(m K) at 300 K for the conductivity that its lattice would have as a glass, which is roughly the least that it could have.", "In optB86b-vdW it is a metal, whose electrons carry and scatter heat, so Slack's estimate is left out."]}, "run_times": {"this_calculation": ["The learned potential PET-OMat, finite-difference Hessian to precondition DFT's relaxation, 4 runs (8 atoms): 8 to 10 s each on 4 vCPUs (AMD EPYC), summing to 35 s.", "VASP, optB86b-vdW relaxation in a fixed cell for the elastic constants, 4 runs (8 atoms, 2,420 k-points): from 4.7 min (2 steps) to 16 min (3 steps) on 16 vCPUs, summing to 42 min.", "Together these used 11 vCPU-hours."]}}